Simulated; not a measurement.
{"formula": "SmScGe2O7", "space_group": "C2", "property": "band gap", "method": {"name": "HSE06, without phonons or spin–orbit coupling", "program": "our DFT code", "known_error": "In our tests on crystals other than halides to which it gave 4 to 6 eV, HSE06 missed 14 measured band gaps by 0.4 eV on average, nearly always too narrow, and 28 edges of absorption by as much, either way."}, "notes": ["Real 4f levels can lie within the gap, and absorb light below it.", "The remaining notes are on the crystal's structure and ground state.", "Sm is calculated as trivalent, with its 4f electrons held in the core, so their moment and levels are left out. Its PAW file is pslibrary's, regenerated with an added f projector that was set by agreement with VASP.", "Sm's empty 4f level may really lie below the conduction band, and narrow the gap."], "structure": {"cell": {"a": 6.935, "b": 8.843, "c": 4.867, "beta": 100.69}, "sites": [["Sm", "2a", 0, 0, 0], ["Sc", "2a", 0, 0.602, 0], ["Ge", "4c", 0.2264, 0.2849, 0.4188], ["O", "2b", 0, 0.2192, 0.5], ["O", "4c", 0.1075, 0.7924, 0.2673], ["O", "4c", 0.2077, 0.451, 0.2218], ["O", "4c", 0.2306, 0.6314, 0.7887]], "relaxed_in": "r²SCAN", "starting_structure": "a calculated one from the Alexandria database"}, "values": {"band_gap_eV": 5.78, "gap_type": "direct", "valence_top_at": "Γ", "conduction_bottom_at": "Γ", "least_direct_gap_eV": 5.78}, "ground_state": {"method": "r²SCAN", "program": "our DFT code", "energy_above_hull_meV_per_atom": 3, "band_gap_eV": 4.66, "magnetic_order_without_4f_moments": "none"}, "run_times": {"this_property": ["Our DFT code, HSE06 single point with band energies (11 atoms, 36 k-points, bands at 4 k-points): 54 s on 16 vCPUs (Intel Xeon)."]}}